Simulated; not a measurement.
{"formula": "LiPbNpBr6", "space_group": "P-31c", "property": "band gap", "method": {"name": "HSE06, without phonons or spin–orbit coupling", "program": "dft", "known_error": "We have no test on such magnets, and in our tests on four magnetic dioxides of actinides HSE06 missed the measured gap by 0.3 eV on average."}, "notes": ["The least direct gap is taken within one spin.", "HSE06's band edges were sought on its k-mesh, at points where the ground state's bands lie at or near their edges, and where its own levels pointed to a narrower gap. So a place that symmetry doesn't fix is usually taken from those bands, and is only rough.", "Spin–orbit coupling, which is left out, splits a partly filled f shell, and may change this gap markedly.", "Coordinates of k are in the reciprocal axes of the conventional cell.", "The remaining notes are on the crystal's structure and ground state.", "A partly filled 5f shell has several states in r²SCAN, and a calculation can end in one that is up to 0.1 eV per atom above the lowest, with another gap and another ranking of the magnetic orders.", "The ground state's moments on neptunium are the spins alone, without the orbital moments that spin–orbit coupling brings. The real moments on neptunium, and their order, may be quite different, or they may vanish.", "r²SCAN puts the filled 5f levels of neptunium too high and the empty ones too low, so the real gap may be much wider than r²SCAN's, as it was by 1.5 to 2 eV in our tests of three dioxides.", "r²SCAN+rVV10 can choose the wrong magnetic order, or give one to a crystal that really has none."], "caution": "The crystal's structure or ground state is in some doubt; see the notes after the results.", "structure": {"cell": {"a": 7.151, "c": 13.025}, "sites": [["Li", "2c", "1/3", "2/3", 0.25], ["Pb", "2b", 0, 0, 0], ["Np", "2d", "2/3", "1/3", 0.25], ["Br", "12i", 0.0172, 0.3612, 0.1277]], "relaxed_in": "r²SCAN+rVV10", "starting_structure": "a calculated one from the Alexandria database"}, "values": {"band_gap_eV": 3.35, "gap_type": "indirect", "valence_top_at": "near k = (0.17, 0.12, 0)", "conduction_bottom_at": "M", "least_direct_gap_eV": 3.4, "least_direct_gap_at": "M", "band_gap_with_spin_orbit_eV": null}, "ground_state": {"method": "r²SCAN+rVV10", "program": "dft", "energy_above_hull_meV_per_atom": 56, "band_gap_eV": 1.84, "band_gap_with_spin_orbit_eV": 1.3, "magnetic_order": "ferromagnetic", "kind_of_order_is_decided_in_this_method": false}, "notes_on_the_results": {"notes": ["Both edges belong to the majority spin.", "HSE06 with spin–orbit coupling isn't set up here for magnets. The change that the coupling makes in r²SCAN+rVV10 would leave a gap of 2.81 eV, but what it does to this partly filled shell there needn't hold in HSE06.", "The remaining notes are on the crystal's structure and ground state.", "The magnetic order is undecided, since the lowest states are too close to rank with confidence.", "The gap depends on the order: in r²SCAN+rVV10 and on the same k-points, another state, with opposed spins and no net moment, has a gap that is 0.05 eV wider.", "A distortion to a lower symmetry strains the crystal by up to 0.8% and shifts atoms by up to 0.03 Å, which is averaged out in the structure that is given."]}, "run_times": {"this_property": ["HSE06 single point with band energies, 2 runs (18 atoms, 18 k-points, bands at 9 k-points, spin-polarised): 8.3 to 11 min each on 32 vCPUs (Intel Xeon).", "PBEsol+U single point, with its SCF unconverged (18 atoms, 4 k-points, spin-polarised): 67 s on 4 vCPUs (Intel Xeon).", "PBEsol+U single point, 2 runs (18 atoms, 4 k-points, spin-polarised): 16 s to 2.1 min each on 4 vCPUs (Intel Xeon).", "PBEsol+U search for the lowest filling of the orbitals (18 atoms, 4 k-points, spin-polarised, light settings): 3.8 min on 4 vCPUs (Intel Xeon).", "Together these used 11 vCPU-hours."]}}